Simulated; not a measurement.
{"formula": "Sc(TeO3)F", "space_group": "Pnna", "property": "point defect", "of": {"defect": "N on O's site", "site": ["O", "8e", 0.0455, 0.1606, 0.3508]}, "method": {"name": "r²SCAN supercell at one k-point, searched from several starting structures in PBEsol, corrected for its size, and set against HSE06's band edges", "program": "VASP 6.6.1, with our DFT code for the band edges and the permittivity, and pydefect 0.10.1 for the correction", "known_error": "Twenty-four acceptors' levels were 0.26 eV from measured ones on average, and mostly too deep, and localised holes were up to 0.8 eV too deep; formation energies were 0.5 eV off for Schottky and Frenkel pairs, nearly all in halides, and a like calculation of neutral oxygen vacancies was 0.8 eV off."}, "notes": ["F₂, N₂ and O₂ are taken as no richer than at 1000 K and 1 bar, and all else is at 0 K.", "The remaining notes are on the crystal's structure and ground state.", "The gap in r²SCAN is typically 20 to 30% too narrow, by our tests."], "caution": "Some of these results are doubtful; see the notes after them.", "structure": {"cell": {"a": 5.796, "b": 22.125, "c": 5.538}, "sites": [["Sc", "4c", 0.25, 0, 0.1776], ["Sc", "4d", 0.072, 0.25, 0.25], ["Te", "8e", 0.2067, 0.6076, 0.8046], ["O", "8e", 0.0455, 0.1606, 0.3508], ["O", "8e", 0.0561, 0.5505, 0.5948], ["O", "8e", 0.1367, 0.5608, 0.0749], ["F", "8e", 0.1849, 0.7315, 0.5019]], "relaxed_in": "r²SCAN", "starting_structure": "a measured one from the Crystallography Open Database"}, "values": {"host_band_gap_eV": 4.59, "stable_charges": [1, 0, -1], "transition_levels": [{"charges": "+1/0", "above_valence_band_eV": null, "below_conduction_band_eV": null}, {"charges": "0/-1", "above_valence_band_eV": 1.69, "below_conduction_band_eV": 2.91, "kind": "hole localised at the defect"}], "formation_energy_with_fermi_level_at_valence_band_top_eV": {"+1": 2.84, "0": 3.8, "-1": 5.49}, "formation_energy_with_fermi_level_in_mid_gap_eV": 3.19, "growth_for_these_energies": {"favours_the_defect": "most", "chemical_potentials_from_elements_at_0_K_eV": {"N": -1.03, "O": -1.67}, "in_equilibrium_with": ["N₂ gas at 1000 K and 1 bar", "elemental Te", "solid ScOF from the Materials Project"]}, "unpaired_electrons": {"+1": 0, "0": 1, "-1": 0}}, "ground_state": {"method": "r²SCAN", "program": "our DFT code", "energy_above_hull_meV_per_atom": 0, "magnetic_order": "none"}, "notes_on_the_results": {"notes": ["Charges from +1 to −1 were calculated, in a supercell of 192 atoms whose images lie 11.6 Å apart. There, at one mean-value k-point, away from Γ, VASP relaxed eleven defect structures with PBEsol, and then, with r²SCAN, the best at each charge that the defect held. A relaxation stops, often at its first step in the second functional, once it is predicted to gain under 4 meV more in the first or 8 meV in the second, and that gain is counted. One that runs out of steps may have up to 50 meV left. The size correction (after Kumagai and Oba) uses a static permittivity taken as 11.1 to 14.3 by axis. In our DFT code's perturbation theory with r²SCAN a polar vibration is too near zero in frequency to fix the permittivity, and that vibration is taken as real and very soft. Of three sites it is on the one that is lowest at a charge of −1, by 0.15 and 0.23 eV in PBEsol. Its other charges were started only there, and on another site its levels may differ.", "Aligned by the mean electrostatic potential, HSE06's valence-band top lies 0.50 eV below r²SCAN's, and its conduction-band bottom 0.38 eV above r²SCAN's, whose gap is 3.72 eV with the supercell's settings. These values leave out spin–orbit coupling, which narrows the ground state's gap by 0.02 eV. Unless it is said below, a deep level stays put while those edges move, so its depth changes by that edge's shift.", "The level (+1/0) isn't settled, since if the localised hole comes out too deep, it comes out too near the valence band. The crossing (+1/−1) doesn't depend on that, and lies 1.33 eV above the valence-band top. At the level (0/−1) the hole is localised on and around one Te (one with 1 N and 3 O neighbours). Its energy is taken from the orbital that it empties, in the distorted cell with that orbital filled, since r²SCAN would spread it out, and moves with the valence-band top from r²SCAN to HSE06. In our tests holes that spread this far over their neighbours came out 0.2 to 0.3 eV too deep in a cell of the usual size.", "At a charge of −1, it has 2 Te at 1.92 to 2.20 Å and 1 Sc at 2.09 Å, where O had 1 Te at 1.89 Å and 1 Sc at 2.06 Å. At a charge of +1, it has 2 Te at 1.98 Å and 1 Sc at 2.27 Å, where O had 1 Te at 1.89 Å and 1 Sc at 2.06 Å, and lies 0.4 Å off the site. At a charge of 0 the defect has the localised hole. 26% of its orbital is on one Te, with 24% on one N and 30% in all on three O nearby. The Te's 3 bonds to O, of 1.88 to 2.13 Å, shorten by between 0.02 and 0.13 Å, and its bond to N, of 2.20 Å, shortens by 0.07 Å.", "The following capture's numbers are only for information, and aren't settled, since the carrier is loosely trapped, and in GaN such a one's emission came out 0.8 eV too low. At a charge of 0 the defect can capture an electron from the conduction-band bottom, which frees 2.91 eV. The atoms then move, by 2.8 amu^½ Å in mass-weighted distance, and give 1.01 eV to phonons, so the emission peaks at 1.90 eV. Of that relaxation, 0.22 eV is the correction for the cell's size, mostly for the ions' polarisation beyond it. The motion and its forces are only those within the cell. By the forces that set off that motion, the phonons' mean energy is 69 meV, and so the Huang–Rhys factor is 15. That makes the band 0.62 eV wide at half its height in the cold, and 0.67 eV at 300 K. The two states' parabolas cross 0.89 eV up, which is the classical barrier to capture without light. Any error in HSE06's gap passes into these energies.", "By this method a hole also traps itself in the perfect crystal, by 0.59 eV, so no more than the rest of its depth binds it to the defect.", "These numbers aren't settled, and are only for information. Counted from the valence-band top, the runs put the level (+1/0) at 0.97 eV.", "Only the nearest neighbours are listed, so longer bonds may be left out. HSE06 often makes so wide a gap too narrow, by a few tenths of an eV or, in the widest, by over 2 eV, so levels may lie further from one edge or both than is given, and one just inside the true gap may be missed. The edges' error also passes into the formation energies of charged states, and of those with a shallow or localised carrier."]}, "run_times": {"this_property": ["Our DFT code, r²SCAN single point (48 atoms, 18 k-points): 24 s on 4 vCPUs (Intel Xeon).", "Our DFT code, HSE06 single point with band energies (48 atoms, 12 k-points, bands at 1 k-point): 3.4 min on 32 vCPUs (Intel Xeon).", "Our DFT code, r²SCAN single point with band energies (48 atoms, 30 k-points, bands at 4 k-points): 24 s on 16 vCPUs (Intel Xeon).", "Our DFT code, r²SCAN DFPT Γ-point phonons, permittivity and Born charges with their ground state (48 atoms, 18 k-points, further k-points of its own for the field's response): 3.6 min on 16 vCPUs (AMD EPYC).", "pydefect, finite-size charge corrections, 17 runs: 2 to 7 s each on 4 vCPUs, summing to 57 s.", "Its runs, timed or not, include those on the perfect crystal, and any on an element, but not those behind its hull of competing phases."]}}